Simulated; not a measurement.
{"formula": "Li4SrP2", "space_group": "R-3m", "property": "point defect", "of": {"defect": "interstitial Li"}, "method": {"name": "HSE06 supercell at one k-point, with the atoms held where r²SCAN left them after a search in PBEsol, and corrected for its size", "program": "VASP 6.6.1, with our DFT code for the band gap and the permittivities, and pydefect 0.10.1 for the correction"}, "notes": ["Charges from +1 to −1 were calculated, in a supercell of 49 atoms whose images lie 10.2 Å apart. There, at one mean-value k-point, away from Γ, VASP relaxed six defect structures with PBEsol, and then, with r²SCAN, the best at each charge that the defect held. A relaxation stops, often at its first step in the second functional, once it is predicted to gain under 4 meV more in the first or 8 meV in the second, and that gain is counted. One that runs out of steps may have up to 50 meV left. The size correction (after Kumagai and Oba) uses a static permittivity of 13.2 to 17.6 by axis.", "Only its likeliest places were calculated, so a lower one may have been missed. Only the nearest neighbours are listed, so longer bonds may be left out.", "A shallow level's depth isn't the hybrid's own, since the model takes its mass and permittivity from the study in r²SCAN.", "The remaining notes are on the crystal's structure and ground state.", "The gap in r²SCAN is typically 20 to 30% too narrow, by our tests."], "caution": "Some of these results are doubtful; see the notes after them.", "structure": {"cell": {"a": 4.284, "c": 23.526}, "sites": [["Li", "6c", 0, 0, 0.1377], ["Li", "6c", 0, 0, 0.4298], ["Sr", "3a", 0, 0, 0], ["P", "6c", 0, 0, 0.2458]], "relaxed_in": "r²SCAN", "starting_structure": "a calculated one from the Materials Project"}, "values": {"host_band_gap_eV": 1.65, "stable_charges": [1, 0], "transition_levels": [{"charges": "+1/0", "above_valence_band_eV": 1.62, "below_conduction_band_eV": 0.03, "kind": "shallow donor"}]}, "ground_state": {"method": "r²SCAN", "program": "our DFT code", "energy_above_hull_meV_per_atom": 0, "magnetic_order": "none"}, "notes_on_the_results": {"notes": ["VASP then ran HSE06 on two of the defect's structures and on the perfect cell, with the atoms held. Those are the states that were stable in r²SCAN or might become so, and the hybrid hasn't tested any other charge. The valence-band top is the perfect cell's highest level, moved by r²SCAN's step from its k-point to the true top, and the gap of 1.7 eV is HSE06's by our DFT code.", "As the Fermi level rises through the gap, the defect's charge goes from +1 to 0. (+1/0) is shallow: no deeper state of its electron was found, and a hydrogen-like model with a calculated band mass of 0.45 free-electron masses binds it by roughly 0.029 eV. No negative state was found to be stable in the gap.", "Counting from the valence-band top, the study from r²SCAN's energies, in the same gap, has (+1/0) shallow, about 0.029 eV from the conduction-band bottom by a hydrogen-like model.", "At a charge of +1, it has 8 Li at 2.31 to 2.76 Å and 3 P at 2.77 to 2.82 Å, and one Li atom has moved 1.1 Å away from it.", "In HSE06 some of the charge is in a band at a charge of 0, so that state is left out.", "These further numbers aren't settled. A state at a charge of 0 isn't counted, since some of the charge is in a band. If it is counted, then by HSE06's own states, at +1 and 0, (+1/0) lies 0.11 eV inside the conduction band. The energy of so spread an electron depends on the cell. At its one k-point, the perfect crystal's lowest empty level lies 0.39 eV above the conduction-band bottom, and the electron gains up to 0.15 eV by exchange with itself."], "on_the_method": {"known_error": "This sort of defect wasn't checked systematically, but donors' levels deeper than 0.1 eV were 0.3 eV from measured ones on average, and anion vacancies' 0.5 eV."}}, "run_times": {"this_property": ["Our DFT code, r²SCAN single point (7 atoms, 81 k-points): 5 s on 4 vCPUs (AMD EPYC).", "Our DFT code, HSE06 single point with band energies (7 atoms, 196 k-points, bands at 1 k-point): 28 s on 16 vCPUs (Intel Xeon).", "Our DFT code, r²SCAN single point with band energies (7 atoms, 196 k-points, bands at 4 k-points): 3 s on 4 vCPUs (AMD EPYC).", "Our DFT code, r²SCAN DFPT Γ-point phonons, permittivity and Born charges with their ground state (7 atoms, 196 k-points, further k-points of its own for the field's response): 18 s on 16 vCPUs (AMD EPYC).", "pydefect, finite-size charge corrections, 7 runs: 2 to 4 s each on 4 vCPUs, summing to 16 s.", "Its runs, timed or not, include those on the perfect crystal, and the semilocal search for the defect's structures."]}}